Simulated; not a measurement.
{"formula": "BiInO3", "space_group": "Pnma", "property": "surface energy and band edges", "of": {"face": "(0 1 0)", "termination": "half a plane of BiO, with O at 1.56 Å beneath it as cut"}, "method": {"name": "r²SCAN on a slab, with HSE06 for the band edges that are marked so", "program": "dft", "known_error": "In our tests on ten faces, ionisation energies were on average 0.4 eV off in HSE06 and 0.8 in r²SCAN, and up to 1.1 and 1.7 too low (MgO), and seven faces' affinities 0.3 and 0.4 eV off on average, and up to 0.9 and 1.2; the surface energy is untested."}, "notes": ["The band edges are the crystal's own, and leave out the face's states in the gap.", "The cut leaves half of one plane on each side, and a face that ends in a whole plane can have very different values.", "The slab is bare and stoichiometric. A learned potential (PET-OMat) chose its cut and starting positions, from which r²SCAN relaxed it, with its middle held. A reconstruction may have been missed.", "The remaining notes are on the crystal's structure and ground state.", "A real form can lie above another if it is made at high pressure or temperature. DFT can also misrank two forms, as r²SCAN puts rutile above anatase, and hcp Co above bcc.", "With spin–orbit coupling a gap in r²SCAN is usually too narrow, so it needn't be nearer the real one than the gap without."], "caution": "Some of these results are doubtful; see the notes after them.", "values": {"surface_energy_J_per_m2": 0.89, "ionisation_energy_eV": 5.09, "electron_affinity_eV": 2.09, "ionisation_energy_hse06_eV": 5.5, "electron_affinity_hse06_eV": 1.82, "gap_at_face_eV": 2.9, "filled_surface_states_above_valence_top_eV": 0.1, "tensile_surface_stress_averaged_over_directions_N_per_m": 1.9, "outer_atoms_move_out_from_slab_middle_A": {"Bi": 0.12, "O": -0.17}}, "structure": {"cell": {"a": 6.039, "b": 8.125, "c": 5.6}, "sites": [["Bi", "4c", 0.0409, 0.25, 0.4882], ["In", "4a", 0, 0, 0], ["O", "4c", 0.4548, 0.25, 0.6327], ["O", "8d", 0.1841, 0.5575, 0.67]], "relaxed_in": "r²SCAN", "starting_structure": "a calculated one from the Materials Project", "slab": {"atoms": 60, "thickness_A": 24.4, "surface_cell": {"a": 5.6, "b": 6.04, "gamma": 90.0}}}, "ground_state": {"method": "r²SCAN", "program": "dft", "energy_above_hull_meV_per_atom": 36, "magnetic_order": "none"}, "notes_on_the_results": {"notes": ["Relaxing forms new Bi–O bonds of 2.12 Å in place of severed ones.", "Relaxed in a learned potential, the crystal itself gains a little by distorting, which may have lowered this surface energy by up to 0.05 J/m².", "The cut breaks 11.8 Bi–O (2.25 to 2.63 Å) and 5.9 In–O (2.18 Å) bonds per nm², besides 11.8 Bi–O (2.83 to 2.89 Å) contacts, for the two new faces together.", "The values leave out spin–orbit coupling, which takes the crystal's gap from 3.00 to 2.72 eV, and can move both band edges.", "The remaining notes are on the crystal's structure and ground state.", "Another structure of this formula, one from the Materials Project in space group Pna2_1, lies 8 meV per atom below the crystal.", "Without spin–orbit coupling, a wide gap in r²SCAN of an oxide of Bi is typically within about 10% of the measured edge of absorption."]}, "run_times": {"this_property": ["The learned potential PET-OMat, first guess at the structure, which DFT may not use (20 atoms): 9 s on 4 vCPUs (Intel Xeon).", "The learned potential PET-OMat, screening and relaxations of candidate slabs, 3 runs (at most 128 atoms): from 2.2 min (1 face) to 14 min (14 faces) on 16 vCPUs, summing to 19 min.", "r²SCAN relaxation in a fixed cell, 6 runs (cell with vacuum): from 1.8 min (40 atoms, 6 k-points, 7 steps) to 17 min (120 atoms, 3 k-points, 10 steps) on 16 vCPUs (AMD EPYC), summing to 36 min.", "r²SCAN single point, 5 runs: from 11 s (20 atoms, 48 k-points) to 92 s (40 atoms, 12 k-points, cell with vacuum) on 4 vCPUs (AMD EPYC), summing to 3.5 min.", "r²SCAN single point, 7 runs: from 20 s (40 atoms, 40 k-points) to 4.7 min (120 atoms, 8 k-points, cell with vacuum) on 16 vCPUs (AMD EPYC), summing to 10 min.", "r²SCAN single point with band energies, 3 runs (cell with vacuum): from 3.1 min (60 atoms, 16 k-points, bands at 22 k-points) to 28 min (120 atoms, 8 k-points, bands at 17 k-points) on 16 vCPUs (AMD EPYC), summing to 35 min.", "r²SCAN single point with band energies, 2 runs (20 atoms, bands at 1 k-point): 9 s (24 k-points) and 11 s (36 k-points) on 4 vCPUs (AMD EPYC).", "HSE06 single point with band energies (20 atoms, 24 k-points, bands at 5 k-points): 98 s on 16 vCPUs (Intel Xeon).", "HSE06 single point, 3 runs (cell with vacuum): from 4.4 min (40 atoms, 6 k-points) to 17 min (80 atoms, 2 k-points) on 16 vCPUs (AMD EPYC), summing to 27 min.", "Together these used 34 vCPU-hours.", "These runs were for 3 cuts of its faces together."]}}